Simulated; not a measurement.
{"formula": "La2NiRhBi4", "space_group": "P-4m2", "property": "relaxed structure and formation energy", "method": {"name": "r²SCAN+rVV10", "program": "dft"}, "notes": ["A learned potential took the relaxation's first steps, and DFT finished it. No distortion of lower symmetry was looked for, except any that an order of spins or orbitals brings, so the crystal may be unstable against one.", "The values with spin–orbit coupling rest on a further run, with no atom moved. All the others leave it out. In our tests on four compounds of Pb, formation energies lay 0.12 eV per atom below measured enthalpies on average without the coupling, and 0.03 below with it.", "The hull is built from a list of measured and predicted phases of these elements, in the same method. Most of those were relaxed by a learned potential and then loosely by DFT, which in a few left the potential's cell as it was.", "In our tests the cohesive energies of 22 transition metals missed by 0.4 eV per atom on average, and a compound carries its elements' errors in proportion.", "Without spin–orbit coupling, which lowers free atoms of Tl, Pb, Bi and Po, the cohesive energy is too high.", "The states at the Fermi level are averaged over about 0.1 eV.", "A label such as Bi1 counts that element's sites, in the structure's order.", "The formation energy is relative to double hcp La, ferromagnetic fcc Ni, fcc Rh and rhombohedral Bi.", "Our list of phases has no other structure of this formula, so none was compared."], "structure": {"cell": {"a": 4.606, "c": 9.93}, "sites": [["La", "2g", 0, 0.5, 0.233], ["Ni", "1a", 0, 0, 0], ["Rh", "1b", 0.5, 0.5, 0], ["Bi", "1c", 0.5, 0.5, 0.5], ["Bi", "1d", 0, 0, 0.5], ["Bi", "2g", 0, 0.5, 0.8588]], "relaxed_in": "r²SCAN+rVV10", "before_relaxation": {"source": "a calculated one from the Open Quantum Materials Database", "space_group": "P-4m2", "cell": {"a": 4.664, "c": 9.884}, "sites": [["La", "2g", 0, 0.5, 0.2294], ["Ni", "1a", 0, 0, 0], ["Rh", "1b", 0.5, 0.5, 0], ["Bi", "1c", 0.5, 0.5, 0.5], ["Bi", "1d", 0, 0, 0.5], ["Bi", "2g", 0, 0.5, 0.8528]]}}, "values": {"formation_energy_eV_per_atom": -0.667, "energy_above_hull_meV_per_atom": 72, "cohesive_energy_eV_per_atom": 4.34, "band_gap_eV": 0.0, "states_at_fermi_level_per_eV_per_atom": 0.73, "unenhanced_sommerfeld_coefficient_mJ_per_K2_per_mol_of_atoms": 1.73, "density_g_per_cm3": 10.05, "volume_Å3_per_atom": 26.33, "magnetic_order": "none", "formation_energy_with_spin_orbit_eV_per_atom": -0.645, "band_gap_with_spin_orbit_eV": 0.0, "states_at_fermi_level_with_spin_orbit_per_eV_per_atom": 0.72, "dimensions_of_bonding": 3, "is_polar": false, "nearest_neighbours_Å": {"Ni–Bi": 2.7, "Rh–Bi": 2.7, "Bi–Bi": 3.26, "La–Ni": 3.26}, "neighbours": {"La": "2 Ni at 3.26 Å, 2 Rh at 3.26 Å and 8 Bi (4 at 3.38 and 4 at 3.51 Å) [1 more Bi at 3.72 Å]", "Ni": "4 Bi at 2.70 Å, 4 Rh at 3.26 Å and 4 La at 3.26 Å", "Rh": "4 Bi at 2.70 Å, 4 Ni at 3.26 Å and 4 La at 3.26 Å", "Bi1": "4 Bi at 3.26 Å and 4 La at 3.51 Å", "Bi2": "4 Bi at 3.26 Å and 4 La at 3.51 Å", "Bi3": "2 Ni at 2.70 Å, 2 Rh at 2.70 Å and 4 La at 3.38 Å [1 more La at 3.72 Å]"}, "lowest_mixture_of_other_formulas": [{"formula": "LaBi", "space_group": "Fm-3m", "share_of_atoms": 0.5, "formation_energy_eV_per_atom": -1.305, "structure_is_from": "the Materials Project"}, {"formula": "RhBi2", "space_group": "P2_1/c", "share_of_atoms": 0.375, "formation_energy_eV_per_atom": -0.232, "structure_is_from": "the Materials Project"}, {"formula": "Ni", "share_of_atoms": 0.125}], "energy_above_that_mixture_meV_per_atom": 72}, "notes_on_the_results": {"notes": ["No lower state came from starting with parallel or opposed spins."], "on_the_method": {"known_error": "On compounds with a large volume per atom in our tests, it missed measured formation enthalpies by 0.06 eV per atom and volumes by 1.7% on average. Its competing phases and elements may have used any of our builds. Put on one zero, their energies agreed within 0.13 meV per atom in nine of ten, but about one magnetic run in fifty ended in another state."}}, "run_times": {"relaxation_and_ground_state": ["The learned potential PET-OMat, first guess at the structure, which DFT may not use (8 atoms): 9 s on 4 vCPUs (AMD EPYC).", "r²SCAN+rVV10 single point, 6 runs (8 atoms): from 13 s (144 k-points, light settings) to 24 s (432 k-points) on 4 vCPUs (AMD EPYC), summing to 2.0 min.", "r²SCAN+rVV10 single point, 3 runs (16 atoms, 72 k-points, spin-polarised, light settings): 20 to 29 s each on 16 vCPUs (AMD EPYC), summing to 70 s.", "r²SCAN+rVV10 relaxation (8 atoms, 192 k-points, 5 steps): 12 s on 16 vCPUs (AMD EPYC).", "r²SCAN+rVV10 single point with band energies (8 atoms, 216 k-points, bands at 121 k-points): 16 s on 16 vCPUs (AMD EPYC).", "r²SCAN+rVV10 single point with density of states (8 atoms, 147 k-points, 1,176-point k-mesh for the density of states): 15 s on 16 vCPUs (AMD EPYC).", "r²SCAN+rVV10+SOC single point with density of states (8 atoms, 147 k-points, 1,176-point k-mesh for the density of states): 35 s on 16 vCPUs (AMD EPYC).", "Together these used 48 vCPU-minutes."]}}